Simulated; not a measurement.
{"series": "Knocking Cl, kicked with any ligands of its own, off bare cubic TaN(100), along the normal, after a modification (N replaced by 3 Cl)", "what_changes": "the coverage, and with it the site", "about": "These values are gathered from the members' own records, and the series may have further members that aren't given here. A pair of members is compared in the methods that have both. The methods disagree on it if two put it in opposite orders, each by more than any stated margin, and it's otherwise too close to tell if one is within that margin. Signs are counted likewise. A percentage is null where the mean size is within the margin. Agreement between methods doesn't show that they're right.", "quantities": [{"quantity": "the least kick that takes it off, in eV", "methods_and_checks": ["Molecular dynamics in r²SCAN in VASP, on few k-points, with each threshold found to within 3%. Where surfaces are compared, each has one site, chosen for its few bonds to the host, and beside a foreign atom if any is. It needn't be the easiest site. A group's atoms all get the same velocity, and the threshold for a recoil of just one of them could be quite different. A sample was searched again in other functionals. Three thresholds in r²SCAN were checked against electron-beam damage. A threshold's largest part is the energy to free an atom, which was checked by 24 elements' cohesive energies, without zero-point or spin–orbit terms. In r²SCAN those are a mean of 0.36 eV (6%) off, and the differences between elements 0.51 eV (25%), of which 94% have the right sign. The three thresholds meet the marks that were set beforehand, and those differences miss theirs, of 20%. Neither check has a surface of this sort, so it's unchecked."], "members": [{"member": "1 in the cell, or 1.3 per nm²: Cl from atom 63, with 1 bond to Ta", "note": "Its own record lists doubts.", "r²SCAN": 4.51}, {"member": "2 in the cell, or 2.6 per nm²: Cl from atom 62, with 1 bond to Ta", "note": "Its own record lists doubts.", "r²SCAN": 4.35}, {"member": "4 in the cell, or 5.2 per nm²: Cl from atom 68, with 4 bonds to Ta", "note": "The modifier has parted the slab's top layers from the rest. Its own record lists doubts.", "r²SCAN": 4.9}]}, {"quantity": "the frozen removal energy, in eV", "methods_and_checks": ["In VASP, on few k-points. The energy to take the kicked atoms far away with every atom frozen, theirs and the slab's, as single points on the r²SCAN structure. The slab and the free atoms are each neutral, and each the lowest that a few starting spins led to. The other methods start from r²SCAN's electronic states, and only rVV10 has long-range dispersion. Nothing relaxes, so it's more than a desorption energy. It can't be measured."], "members": [{"member": "1 in the cell, or 1.3 per nm²: Cl from atom 63, with 1 bond to Ta", "note": "Its own record lists doubts.", "r²SCAN": 4.57, "r²SCAN+rVV10": 4.72, "PBEsol": 4.59, "RPBE": 4.1}, {"member": "2 in the cell, or 2.6 per nm²: Cl from atom 62, with 1 bond to Ta", "note": "Its own record lists doubts.", "r²SCAN": 4.39, "r²SCAN+rVV10": 4.66, "PBEsol": 4.53, "RPBE": 3.92}, {"member": "4 in the cell, or 5.2 per nm²: Cl from atom 68, with 4 bonds to Ta", "note": "Its own record lists doubts.", "r²SCAN": 4.78, "r²SCAN+rVV10": 4.95, "PBEsol": 4.92, "RPBE": 4.25}], "agreement": {"margin": 0.1, "all methods": {"on_each_member's_sign": {"agree": 3, "disagree": 0}, "on_each_pair's_order": {"agree": 2, "disagree": 0, "too_close_to_tell": 1}}, "r²SCAN+rVV10 against r²SCAN": {"on_each_member's_sign": {"agree": 3, "disagree": 0}, "on_each_pair's_order": {"agree": 2, "disagree": 0, "too_close_to_tell": 1}, "mean_difference": 0.197, "mean_absolute_difference_as_percent_of_the_mean_size": 4.3, "mean_absolute_difference_in_changes_between_members_as_percent_of_their_mean_size": 30.8}, "PBEsol against r²SCAN": {"on_each_member's_sign": {"agree": 3, "disagree": 0}, "on_each_pair's_order": {"agree": 2, "disagree": 0, "too_close_to_tell": 1}, "mean_difference": 0.1, "mean_absolute_difference_as_percent_of_the_mean_size": 2.2, "mean_absolute_difference_in_changes_between_members_as_percent_of_their_mean_size": 30.8}, "RPBE against r²SCAN": {"on_each_member's_sign": {"agree": 3, "disagree": 0}, "on_each_pair's_order": {"agree": 3, "disagree": 0}, "mean_difference": -0.49, "mean_absolute_difference_as_percent_of_the_mean_size": 10.7, "mean_absolute_difference_in_changes_between_members_as_percent_of_their_mean_size": 15.4}}}]}